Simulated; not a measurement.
{"formula": "La3Ni2Ge4", "space_group": "C2/m", "property": "surface energy and work function", "of": {"face": "(0 1 0)", "termination": "La3Ni2Ge4, with La3Ni2Ge4 at 2.10 Å beneath it as cut"}, "method": {"name": "r²SCAN on a slab", "program": "dft", "known_error": "In our r²SCAN tests, work functions were 0.2 eV too low on average and up to 0.7 (37 faces of 16 crystals), and five elements' mean surface energies within 21% of measurement; compounds' are untested."}, "notes": ["The slab has no spin, so any moment that Ni would take up at the face is left out.", "The surface stress is rough: in our test on one face of a metal, it went from 0.8 to 1.9 N/m with the mesh and the thickness.", "The cut breaks 16.9 La–Ge (3.21 to 3.25 Å), 8.5 La–Ni (3.25 to 3.35 Å), 4.2 Ni–Ge (2.35 Å) and 2.1 Ge–Ge (2.58 Å) bonds per nm², for the two new faces together.", "The slab is bare and stoichiometric. A learned potential (PET-OMat) chose its cut and starting positions, from which r²SCAN relaxed it. A reconstruction may have been missed, and no other thickness was tried."], "structure": {"cell": {"a": 11.346, "b": 4.203, "c": 8.426, "beta": 98.75}, "sites": [["La", "2a", 0, 0, 0], ["La", "4i", 0.339, 0, 0.3395], ["Ni", "4i", 0.3938, 0, 0.7202], ["Ge", "4i", 0.0598, 0, 0.3791], ["Ge", "4i", 0.2797, 0, 0.9264]], "relaxed_in": "r²SCAN", "starting_structure": "a calculated one from the Alexandria database", "slab": {"atoms": 45, "thickness_A": 10.5, "surface_cell": {"a": 8.43, "b": 11.35, "gamma": 81.2}}}, "values": {"surface_energy_J_per_m2": 1.29, "work_function_eV": 3.46, "tensile_surface_stress_averaged_over_directions_N_per_m": 0.7, "outer_atoms_move_out_from_slab_middle_A": {"La": {"least": -0.14, "greatest": 0.04}, "Ni": -0.31, "Ge": {"least": -0.1, "greatest": 0.09}}}, "ground_state": {"method": "r²SCAN", "program": "dft", "energy_above_hull_meV_per_atom": 0, "magnetic_order": "none"}, "run_times": {"this_property": ["The learned potential PET-OMat, first guess at the structure, which DFT may not use (9 atoms): 10 s on 4 vCPUs (AMD EPYC).", "The learned potential PET-OMat, screening and relaxations of candidate slabs, 4 runs (at most 112 atoms): from 24 s (1 face) to 2.1 min (15 faces) on 16 vCPUs, summing to 3.6 min.", "r²SCAN relaxation in a fixed cell, 4 runs (cell with vacuum): from 2.5 min (18 atoms, 81 k-points, 5 steps) to 43 min (54 atoms, 25 k-points, 6 steps) on 16 vCPUs, summing to 72 min.", "r²SCAN single point, 8 runs: from 57 s (9 atoms, 1,352 k-points) to 13 min (54 atoms, 49 k-points, cell with vacuum) on 16 vCPUs, summing to 30 min.", "Together these used 28 vCPU-hours.", "These runs were for 4 cuts of its faces together."]}}